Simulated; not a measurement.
{"formula": "Eu9MgB20O41S2", "space_group": "P6_3/m", "property": "a calculation that gave no result", "of": "relaxed structure and ground state", "method": {"name": "rVV10", "program": "VASP 6.6.1", "in_general": "The crystal is relaxed with density functional theory in VASP, a plane-wave PAW code, using rVV10, a nonlocal van der Waals functional, with spin. DFT starts from a learned potential's guess (PET-MAD or PET-OMat) where that lies near the starting structure, and from the starting structure too where the guess goes far. A few collinear magnetic orders are tried wherever a moment survives, and the relaxation keeps the starting symmetry unless such an order lowers it. All this is at 0 K, for perfectly ordered crystals, without zero-point energy, spin–orbit coupling or a Hubbard U. VASP gives the energies, forces and stresses, and our own optimiser moves the atoms and the cell, with the stress corrected for the finite cutoff."}, "notes": ["Its times may leave out other runs that it had begun."], "structure": {"relaxed_in": null, "starting_structure": "a measured one from the Crystallography Open Database", "before_relaxation": {"space_group": "P6_3/m", "cell": {"a": 8.271, "c": 24.919}, "sites": [["Eu", "6h", 0.0898, 0.3155, 0.25], ["Eu", "12i", 0.1081, 0.7729, 0.6038], ["Mg", "2b", 0, 0, 0], ["B", "4f", "1/3", "2/3", 0.5313], ["B", "12i", 0.1357, 0.5019, 0.6999], ["B", "12i", 0.1386, 0.7328, 0.0377], ["B", "12i", 0.1447, 0.628, 0.1318], ["O", "4f", "1/3", "2/3", 0.5886], ["O", "6h", 0.4254, 0.3911, 0.25], ["O", "12i", 0.0259, 0.3968, 0.6538], ["O", "12i", 0.0858, 0.8592, 0.0527], ["O", "12i", 0.1127, 0.5926, 0.0728], ["O", "12i", 0.1796, 0.6971, 0.6939], ["O", "12i", 0.1845, 0.4806, 0.1484], ["O", "12i", 0.2042, 0.734, 0.5132], ["S", "4e", 0, 0, 0.1711]]}}, "notes_on_the_results": {"notes": ["It was stopped before it finished."]}, "run_times": {"this_calculation": ["The learned potential PET-OMat, first guess at the structure, which DFT may not use (146 atoms): 31 s on 4 vCPUs (AMD EPYC).", "VASP, rVV10 single point, unfinished, 2 runs (146 atoms, 9 k-points, spin-polarised, light settings): 10 h each on 32 vCPUs (AMD EPYC).", "Together these used 640 vCPU-hours."]}}